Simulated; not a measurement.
{"formula": "CaCu4P2", "space_group": "P4_2/mnm", "property": "relaxed structure and formation energy", "method": {"name": "r²SCAN", "program": "dft", "known_error": "On compounds other than oxides and halides in our tests, it missed measured formation enthalpies by 0.06 eV per atom and volumes by 1.6% on average. Its competing phases and elements may have used one too. Put on one zero, their energies agreed within 0.13 meV per atom in nine of ten, but about one magnetic run in fifty ended in another state."}, "notes": ["A learned potential took the relaxation's first steps, and DFT finished it. No distortion of lower symmetry was looked for, except any that an order of spins or orbitals brings, so the crystal may be unstable against one.", "The hull is built from a list of measured and predicted phases of these elements, in the same method. Most of those were relaxed by a learned potential and then loosely by DFT, which in a few left the potential's cell as it was.", "In our tests the cohesive energies of 22 transition metals missed by 0.4 eV per atom on average, and a compound carries its elements' errors in proportion.", "The states at the Fermi level are averaged over about 0.1 eV.", "The formation energy is relative to fcc Ca, fcc Cu and black P (measured enthalpies usually start from red P or else from white P, which lies higher)."], "caution": "Some of these results are doubtful; see the notes after them.", "values": {"formation_energy_eV_per_atom": -0.514, "energy_above_hull_meV_per_atom": 0, "cohesive_energy_eV_per_atom": 4.0, "band_gap_eV": 0.0, "states_at_fermi_level_per_eV_per_atom": 0.17, "unenhanced_sommerfeld_coefficient_mJ_per_K2_per_mol_of_atoms": 0.4, "density_g_per_cm3": 5.96, "volume_Å3_per_atom": 14.17, "magnetic_order": "none", "dimensions_of_bonding": 3, "is_polar": false, "nearest_neighbours_Å": {"Cu–P": 2.36, "Ca–P": 2.88}, "neighbours": {"Ca": "6 P (2 at 2.88 and 4 at 2.94 Å) [CaP₆ octahedron, angles 80 to 100°]", "Cu": "3 P (1 at 2.36 and 2 at 2.40 Å) and 6 Cu (1 at 2.59 and 5 at 2.67 Å)", "P": "6 Cu (2 at 2.36 and 4 at 2.40 Å) and 3 Ca (1 at 2.88 and 2 at 2.94 Å)"}, "shortest_distances_of_other_pairs_Å": {"Ca–Cu": 3.14, "Ca–Ca": 3.77}, "lowest_mixture_of_other_formulas": [{"formula": "CaCu3P2", "space_group": "C2/m", "share_of_atoms": 0.857, "formation_energy_eV_per_atom": -0.572, "structure_is_from": "Alexandria"}, {"formula": "Cu", "share_of_atoms": 0.143}], "energy_above_that_mixture_meV_per_atom": -24}, "structure": {"cell": {"a": 7.256, "c": 3.769}, "sites": [["Ca", "2a", 0, 0, 0], ["Cu", "8i", 0.1639, 0.5834, 0], ["P", "4f", 0.2805, 0.2805, 0]], "relaxed_in": "r²SCAN", "before_relaxation": {"source": "a calculated one from the Materials Project", "space_group": "P4_2/mnm", "cell": {"a": 7.249, "c": 3.777}, "sites": [["Ca", "2a", 0, 0, 0], ["Cu", "8i", 0.1642, 0.5836, 0], ["P", "4f", 0.2807, 0.2807, 0]]}}, "notes_on_the_results": {"notes": ["Through its 6 P, Ca shares edges with 2 Ca and 12 Cu, and corners with 8 Ca (Ca–P–Ca 140°) and 12 Cu. Through its 3 P, Cu shares edges with 3 Ca and 1 Cu, and corners with 3 Ca and 13 Cu (Cu–P–Cu 68 to 145°).", "Learned potentials relaxed some other structures of this formula and put them higher, and DFT didn't calculate them, so one may still be lower. The nearest is in space group R-3m, and is estimated to lie about 30 meV per atom higher.", "The relaxed crystal is itself among the listed phases, one from the Materials Project, and the Materials Project or the COD lists a sample in its space group.", "No lower state came from starting with parallel spins.", "Its electrons could fill whole bands, but these overlap the next by at least 0.84 eV."]}, "run_times": {"relaxation_and_ground_state": ["r²SCAN single point, 5 runs (14 atoms): from 13 s (160 k-points, light settings) to 24 s (160 k-points, spin-polarised, light settings) on 4 vCPUs (AMD EPYC), summing to 98 s.", "r²SCAN relaxation (14 atoms, 180 k-points, 5 steps): 10 s on 16 vCPUs (AMD EPYC).", "r²SCAN single point with band energies (14 atoms, 216 k-points, bands at 138 k-points): 11 s on 16 vCPUs (AMD EPYC).", "Together these used 12 vCPU-minutes."]}}